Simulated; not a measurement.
{"formula": "RbCdZrF7", "space_group": "Cmcm", "property": "spin–orbit splittings at the band edges", "method": {"name": "r²SCAN with spin–orbit coupling", "program": "dft", "known_error": "In our tests on 11 semiconductors with no atom heavier than tellurium, r²SCAN's split-off energies were typically 5% under the measured ones (in Carrier and Wei, arXiv:cond-mat/0403409), while its gaps are usually too narrow, and its spin splittings have had only one test against measurement (Sakano et al., arXiv:1205.3005)."}, "notes": ["The bands, and so the gap, were made self-consistent with spin–orbit coupling, with no atom moved.", "The crystal has an inversion, which with time reversal keeps every level twofold, so no band's spins are split.", "The remaining notes are on the crystal's structure and ground state.", "The gap of a halide in r²SCAN is typically 25 to 35% too narrow, by our tests."], "values": {"r²SCAN_gap_without_the_coupling_eV": 6.13, "r²SCAN_gap_with_the_coupling_eV": 6.12, "valence_top_at": "Γ", "conduction_bottom_at": "Γ", "valence_spin_splitting_meV": 0, "valence_spin_splitting_coefficient_α_eV_Å": 0, "conduction_spin_splitting_meV": 0, "conduction_spin_splitting_coefficient_α_eV_Å": 0}, "structure": {"cell": {"a": 6.825, "b": 11.088, "c": 8.524}, "sites": [["Rb", "4a", 0, 0, 0], ["Cd", "4c", 0, 0.3082, 0.25], ["Zr", "4c", 0, 0.6939, 0.25], ["F", "4c", 0, 0.51, 0.25], ["F", "8f", 0, 0.2948, 0.5132], ["F", "8g", 0.1775, 0.8498, 0.25], ["F", "8g", 0.2047, 0.1419, 0.25]], "relaxed_in": "r²SCAN", "starting_structure": "a calculated one from the Materials Project"}, "ground_state": {"method": "r²SCAN", "program": "dft", "energy_above_hull_meV_per_atom": 2, "magnetic_order": "none"}, "notes_on_the_results": {"notes": ["Without the coupling, neither edge is a threefold level that lies clear of the other bands, so no split-off energy is given."]}, "run_times": {"this_property": ["r²SCAN+SOC single point with band energies (20 atoms, 36 k-points, with a search for the band edges over many further k-points): 20 s on 16 vCPUs (AMD EPYC)."]}}